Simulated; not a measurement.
{"formula": "GdOs2", "space_group": "P6_3/mmc", "property": "plasma frequency and Fermi velocity", "method": {"name": "r²SCAN", "program": "The DFT code and BoltzTraP2 26.3.1", "known_error": "In our tests on 28 metals, its plasma frequencies missed the measured ones by 13% in the median and were mostly too high, most of all in the magnets Fe and FeSn, at 1.7 and 2.6 times the measured."}, "notes": ["BoltzTraP2 interpolated the bands from 100 irreducible k-points. The sums over the Fermi surface are at 300 K, without spin–orbit coupling. The plasma frequency is Drude's, unscreened. All electrons are taken to have one mean free path λ, which isn't calculated. Correlations that make electrons heavier are left out.", "These are the figures of the magnetic order that is given, and can change much with that order.", "The remaining notes are on the crystal's structure and ground state.", "r²SCAN can choose the wrong magnetic order in a metal."], "caution": "The crystal's structure or ground state is in some doubt; see the notes after the results.", "values": {"plasma_frequency_eV": 3.88, "rms_fermi_velocity_1e5_m_per_s": 3.44, "resistivity_times_mean_free_path_1e-16_ohm_m2": 12.0, "lowest_plasma_frequency_eV": 3.61, "highest_plasma_frequency_eV": 4.37, "resistivity_times_mean_free_path_along_best_axis_1e-16_ohm_m2": 9.44, "resistivity_times_mean_free_path_along_worst_axis_1e-16_ohm_m2": 14.0, "spin_polarisation_of_current_percent": 0}, "structure": {"cell": {"a": 5.289, "c": 8.96}, "sites": [["Gd", "4f", "1/3", "2/3", 0.0658], ["Os", "2a", 0, 0, 0], ["Os", "6h", 0.8295, 0.659, 0.25]], "relaxed_in": "r²SCAN", "starting_structure": "a measured one from the Crystallography Open Database"}, "ground_state": {"method": "r²SCAN", "program": "dft", "energy_above_hull_meV_per_atom": 0, "magnetic_order": "ferromagnetic"}, "notes_on_the_results": {"notes": ["The plasma frequency is 3.61 eV in the ab plane and 4.37 along c, with a root mean square of 3.88.", "The resistivity times λ is 14.0 × 10⁻¹⁶ Ω m² in the ab plane and 9.44 along c, with a harmonic mean of 12.0.", "The mean plasma frequency is 2.74 eV for the majority spin and 2.75 eV for the minority spin, which add in squares. In these sums the two spins have 0.52 and 0.36 states per eV and atom, with root-mean-square velocities of 3.16 and 3.81 × 10⁵ m/s. With one relaxation time, the current's spin polarisation is 0%.", "The remaining notes are on the crystal's structure and ground state.", "Learned potentials relaxed some other structures of this formula and put them higher, and DFT didn't calculate them, so one may still be lower."]}, "run_times": {"this_property": ["r²SCAN single point with band energies, 4 runs (12 atoms, 600 k-points, spin-polarised): from 22 s (bands at 48 k-points) to 64 s (bands at 160 k-points) on 16 vCPUs (AMD EPYC), summing to 2.7 min.", "BoltzTraP2, band interpolation and Boltzmann transport, 2 runs (12 atoms, 27 bands): 6 s (48 irreducible k-points) and 7 s (100 irreducible k-points) on 4 vCPUs (Intel Xeon).", "Together these used 44 vCPU-minutes."]}}